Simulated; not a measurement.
{"formula": "ScIrAl", "space_group": "Pnma", "property": "optical response and colour of a metal", "method": {"name": "r²SCAN", "program": "dft", "known_error": "In our tests on 21 metals, its reflectance near 633 nm missed the measured one by 4 percentage points in the median, but by 19 to 28 in copper, TiN and AuAl₂, and in an earlier test by 38 in VN."}, "notes": ["The spectrum is that of independent particles, without local fields or spin–orbit coupling. The free electrons' damping isn't calculated, but taken as 0.1 eV. The transitions between bands are smeared by 0.1 eV, and their lifetimes, which would smooth peaks and dips, are left out.", "A reflectance is a flat surface's at normal incidence, and the colour is that of its mirror reflection in daylight. They and ε are means over polarisations. The film is free-standing and has that mean ε, and the sunlight is AM1.5G. The sphere is far smaller than the wavelength, and a value for a range is a mean over photon energy.", "The lowest plasmon is taken as the first energy at which ε₁ rises through zero with an ε₂ under 2, or under 5 if that zero is sharp. The strongest peak of energy loss can lie far higher. Over 8 eV ε₁ often grazes zero, so the plasmon can be many eV wide, and another zero could have counted. Its energy hasn't been tested against measurement."], "caution": "The crystal's structure or ground state is in some doubt; see the notes after the results.", "values": {"unscreened_plasma_energy_of_free_electrons_eV": 3.15, "least_unscreened_plasma_energy_over_polarisations_eV": 2.65, "polarisation_of_plasmon_and_onset": "along b", "lowest_plasmon_eV": 18.5, "interband_onset_eV": null, "reflectance_percent": {"450 nm": 53, "550 nm": 49, "633 nm": 50, "650 nm": 51}, "permittivity_at_633_nm": {"ε1": 6.0, "ε2": 21}, "interband_ε2": {"0.5 eV": 49, "0.75 eV": 31, "1 eV": 21, "1.25 eV": 16, "1.5 eV": 18, "2 eV": 20, "3 eV": 14, "5 eV": 9.7}, "colour_CIELAB": {"L*": 76, "a*": 1, "b*": -3, "C*": 3}, "sunlight_absorbed_by_an_opaque_piece_percent": 48, "daylight_through_a_10_nm_film_percent": 22, "width_of_hyperbolic_range_eV": 0.0, "absorption_of_a_small_sphere_in_water_um2_per_um3": {"400 to 700 nm": 13, "700 to 1350 nm": 5.5}, "mean_interband_ε2_from_800_to_2500_nm": 24}, "structure": {"cell": {"a": 6.702, "b": 4.363, "c": 7.032}, "sites": [["Sc", "4c", 0.0118, 0.25, 0.1915], ["Ir", "4c", 0.3321, 0.25, 0.9434], ["Al", "4c", 0.1993, 0.25, 0.6127]], "relaxed_in": "r²SCAN", "starting_structure": "a calculated one from the Open Quantum Materials Database"}, "ground_state": {"method": "r²SCAN", "program": "dft", "energy_above_hull_meV_per_atom": 63, "magnetic_order": "none"}, "notes_on_the_results": {"notes": ["The free electrons' plasma energy is 3.15 eV (3.2 along a, 3.5 along b and 2.6 along c). The plasmon is given for light polarised along b, where the crystal conducts best. That polarisation's ε₁ first rises through zero at 0.83 eV, but with an ε₂ of 15 that is too damped to count as a plasmon. The lowest zero that is sharp, or has little loss, is the plasmon at 18.50 eV.", "Up to 8 eV, the mean ε₂ of the transitions between bands has a local peak of 22 at 1.8 eV. For light polarised along b, the ε₂ of the transitions between bands is already over 1 at 0.3 eV, the lowest energy that is looked at, so no onset is given. A clear window, in which it stays under 1 just above the plasmon, is looked for only where the plasmon lies under 5 eV.", "At 633 nm, depending on the polarisation, it reflects 53% along a, 48% along b and 50% along c, a contrast of 5 points.", "The absorption of a small sphere of it in water has no strong, clear peak between 0.5 and 5 eV, but rises to 54 μm² per μm³ by 5 eV. The sphere's plasmon needs ε₁ near −3.5 and a small ε₂.", "From 2.54 eV to 3.59 eV, ε₁ is negative for one polarisation and positive for another, and that is the widest of several such stretches. But to count as hyperbolic it has to be larger in size than ε₂ in both, and no such range is 0.05 eV wide. Within that stretch it comes nearest at 2.98 eV, where ε is 3.7 + 12i along a, −2.2 + 19i along b and −4.0 + 13i along c.", "The remaining notes are on the crystal's structure and ground state.", "Another structure of this formula, one from OQMD in space group Pnma too but with its atoms arranged differently, lies 42 meV per atom below the crystal."]}, "run_times": {"this_property": ["r²SCAN single point with independent-particle optics (12 atoms, 300 k-points, 150-point k-mesh for the optics, 165 bands, k·p interpolation between the k-points): 87 s on 4 vCPUs (AMD EPYC)."]}}